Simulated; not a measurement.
{"material": "amorphous Ga₇₄Sn₂₆ oxide", "nominal_atomic_percent": {"Ga": 28.14, "O": 61.98, "Sn": 9.89}, "how_its_cells_were_made": "The learned potential PET-MAD-S 1.6 cooled 6 melts of about 100 atoms (starting temperature 3300 to 4100 K) at 72 to 90 K/ps, with its pressure corrected to DFT's, to 45% of their starting temperature, and then to 300 K in a few ps. VASP, in r²SCAN+rVV10 without spin, then relaxed each glass's atoms and volume at 0 K. Springs kept the hot anions from pairing. So fast a quench leaves more disorder than a real glass has, and the composition may really crystallise or unmix.", "cell": "Number 4 of 6. One cell's values scatter about the glass's.", "atoms_in_the_cell": {"Ga": 28, "O": 62, "Sn": 10}, "structure": {"method": "A learned potential's quench, last relaxed in r²SCAN+rVV10 by our DFT code.", "cubic_cell_side_angstrom": 10.533, "positions_angstrom": {"Ga": [[9.81, 8.67, 9.95], [2.16, 4.81, 5.35], [10.22, 0.34, 2.06], [3.96, 2.42, 9.72], [5.09, 9.71, 4.89], [10.12, 5.03, 1.83], [5.15, 4.57, 0.93], [10.49, 5.89, 9.36], [9.71, 4.88, 6.51], [6.34, 8.0, 7.72], [7.61, 6.49, 0.4], [5.58, 5.26, 8.64], [7.81, 1.44, 0.21], [8.68, 10.12, 7.48], [2.88, 7.53, 9.0], [7.6, 3.96, 2.7], [0.03, 2.79, 4.23], [7.16, 2.56, 7.96], [1.72, 9.88, 4.79], [4.8, 0.47, 7.99], [2.79, 3.28, 2.7], [8.33, 7.55, 5.31], [0.31, 8.12, 3.13], [2.61, 6.54, 2.6], [2.56, 4.81, 10.52], [0.67, 7.72, 6.7], [3.94, 6.91, 6.32], [1.36, 3.13, 7.73]], "O": [[4.26, 4.32, 9.67], [2.3, 8.61, 7.6], [1.87, 8.25, 1.96], [5.86, 4.91, 2.6], [6.44, 8.6, 4.02], [9.05, 8.15, 3.72], [1.62, 3.75, 1.35], [4.35, 6.68, 8.19], [1.07, 9.46, 9.89], [3.62, 5.69, 1.24], [4.22, 2.74, 1.09], [10.4, 9.67, 6.95], [6.8, 7.69, 9.62], [8.23, 3.89, 6.75], [9.55, 9.22, 1.36], [7.39, 6.1, 4.6], [0.27, 4.6, 7.96], [1.45, 0.96, 1.13], [0.62, 10.07, 3.37], [9.56, 3.55, 2.89], [10.22, 4.41, 0.02], [2.76, 4.88, 3.66], [4.88, 5.63, 5.29], [1.9, 0.58, 6.2], [1.79, 6.25, 9.76], [6.5, 5.14, 10.3], [0.41, 4.22, 5.31], [9.38, 6.93, 0.02], [2.7, 3.28, 6.43], [6.59, 7.75, 1.61], [6.12, 0.57, 3.96], [3.92, 7.49, 3.52], [7.07, 3.26, 4.41], [1.74, 2.22, 3.87], [4.81, 0.79, 6.22], [5.59, 1.73, 9.12], [4.27, 2.5, 3.63], [5.75, 3.71, 7.42], [4.98, 8.42, 6.24], [7.73, 8.72, 6.63], [3.17, 0.75, 8.9], [9.53, 1.6, 0.92], [3.45, 10.34, 4.21], [5.64, 9.55, 8.61], [1.2, 8.15, 4.92], [8.31, 5.47, 1.86], [9.74, 6.62, 6.02], [6.75, 6.17, 7.41], [7.54, 1.0, 6.83], [8.55, 0.44, 3.16], [8.72, 10.01, 9.29], [2.23, 6.27, 6.42], [0.65, 6.27, 2.67], [6.89, 10.45, 0.98], [3.71, 8.48, 10.36], [4.38, 10.41, 1.29], [9.68, 1.67, 5.31], [8.22, 2.48, 9.37], [0.45, 1.67, 8.51], [2.16, 3.21, 9.46], [6.9, 2.51, 1.61], [10.39, 7.47, 8.39]], "Sn": [[5.34, 1.4, 2.27], [7.81, 1.42, 4.82], [1.4, 10.42, 8.08], [5.67, 9.04, 0.05], [3.3, 1.68, 5.22], [2.46, 9.76, 0.86], [0.5, 2.49, 10.52], [6.6, 4.74, 5.89], [5.69, 6.69, 3.54], [7.8, 9.2, 2.54]]}}, "density": {"method": "The volume that VASP's r²SCAN+rVV10 gave after the learned potential's quench.", "known_error": "It was 4% from the measured density (root mean square) in 45 oxide glasses and dense films.", "g_per_cm3": 5.87}, "thermal_conductivity": {"method": "Calculated by the harmonic theory of Allen and Feldman, in r²SCAN+rVV10 without spin, by our plane-wave PAW DFT code. That relaxed the cell's atoms again at its volume, to 0.003 eV/Å, and found its force constants by perturbation theory, at 500 eV and Γ. They were interpolated to 4×4×4 wavevectors, with the long-ranged forces of the Born charges. A mode's diffusivity sums its couplings to the others by the heat flux, and we gave that sum's delta function a Gaussian's standard deviation of 1.1 meV, which is four spacings of the lower half of the modes. The modes have Bose–Einstein statistics, and the structure is frozen at every temperature. Anharmonicity, the long free paths of sound waves, any electrons' heat and a film's interfaces are left out.", "known_error": "It usually reads low, and it failed its check on films. For about 55 bulk oxide glasses at room temperature, it gave a median 0.8 of the measured value, and 0.65 to 1.1 for eight in ten. About a quarter of those were measured as diffusivities, which we multiplied by our own heat capacities. For 19 oxide and nitride films the median was 0.8 too, but that range was 0.5 to 1.6, and it predicted the changes between one laboratory's films no better than assuming none. In–Zn and In–Ga–Zn oxides read 0.45 to 0.75, and no oxide of Hf or Zr could be checked. Other temperatures are nearly unchecked, and the cold values can be much lower still, as Si₃N₄'s was at 100 K.", "at_300_k_w_per_m_k": 0.909, "along_x_y_and_z_at_300_k_w_per_m_k": [0.854, 0.943, 0.93], "by_temperature_w_per_m_k": {"100 K": 0.479, "150 K": 0.65, "200 K": 0.768, "250 K": 0.85, "300 K": 0.909, "400 K": 0.982, "500 K": 1.02, "600 K": 1.05}}, "dielectric_response": {"method": "Perturbation theory in r²SCAN+rVV10 by our DFT code, on a shifted 2×2×2 mesh, with the ions' part from the harmonic modes at Γ. One soft mode can dominate that part in a cell.", "known_error": "These weren't themselves checked against measurements. In 356 oxide cells both constants were a median 2% above those of a method in VASP, whose static constant erred by about 25% against measured oxides. That one was 1.6 to 1.8 times too high for five of nine films with much La or Zr, and only 0.4 to 0.6 of the four highest measured constants, those of Nb₂O₅, SrTa₂O₆, LaLuO₃ and a bismuth borate.", "electronic_dielectric_constant": 3.95, "static_dielectric_constant": 12.7, "mean_born_charges_e": {"Ga": 3.04, "O": -2.03, "Sn": 4.03}}, "run_times": ["r²SCAN+rVV10 relaxation, perturbation theory with a field and Allen–Feldman sums in our DFT code (100 atoms): 735 s on 16 vCPUs (AMD EPYC)."]}